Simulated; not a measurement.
{"material": "Ga0.75Sc0.25N with O on 6.25% of the anion sites and compensating vacancies on 2.08% of the cation sites, stress-free", "wanted": "its permittivity, stiffness and piezoelectric constants", "series": ["Wurtzites with 3 O on anion sites and 1 cation vacancy, in a cell of 48 formula units, stress-free: the host changes", "Ga0.75Sc0.25N with 3n O on anion sites and n cation vacancies, in a cell of 48 formula units, stress-free: the number n changes"], "method": "Plane-wave PAW DFT in our DFT code, at 0 K, in a neutral periodic cell of 48 formula units, Ga35Sc12N45O3, with a smooth cutoff centred at 570 eV (510 in HSE06). Structures were searched with the learned potential PET-MAD, and relaxed on the forces of r²SCAN+rVV10. The cations are in one fixed quasi-random arrangement. Vacancies and guest anions are on the lowest sites that a search of the stress-free phase found. The cell's a and c are relaxed, and it keeps its hexagonal shape. Values in r²SCAN, PBEsol, LDA and HSE06 are each relaxed again in that functional, on its own lattice. Gaps are between the last filled and the first empty level on four k-points that include Γ, after a search for lower electronic states. Optical permittivities and Born charges are by perturbation theory, on k-points that our DFT code refines. The ions' harmonic response, the stiffness and the Berry phases are by finite differences on a shifted 2×2×2 k-mesh, and in HSE06 on those four points.", "definitions": "Permittivities are relative and at fixed strain, stiffnesses are at fixed field, and piezoelectric constants are the proper ones. All are those of one domain, with no part from moving walls, hopping defects or a change of phase. Axis 3 is c, from a cation to the anion that it bonds along c, and the tensors are averaged about it. d33f = e33/C33 and e31f = e31 − e33·C13/C33 are a clamped film's, kt² = e33²/(e33² + ε₀·ε33·C33), and the sound speed is the longitudinal one at open circuit. The effective polar frequency is that at which one vibration with all the Born charges' strength would give the ions' part of the permittivity. The shifts are means along axis 3, for a field or a strain along it, and linearity is tested only there. Coordinations are Hoppe's effective ones.", "known_errors": ["Mean errors of r²SCAN+rVV10 against measurements at room temperature, with marks that were set beforehand: undoped wurtzites' stiffness, 5% on 15 values (mark 10%); undoped wurtzites' piezoelectric constants, 17% on 6 values (mark 20%); undoped wurtzites' static permittivity, 8% on 5 values (mark 15%); d33 in wurtzite alloys other than AlScN, 57% on 4 values (mark 30%), which misses; their gain in d33, 37% on 6 changes with doping (mark 50%); wurtzites' optical permittivity, 12% on 11 values (mark 10%) and 37% on 5 changes with doping (mark 50%), which misses.", "For GaN alone, the sizes were off by these amounts: static permittivity +0 to +1% (2 values); stiffness −2 to +5% (5 values); optical permittivity +1% (1 value).", "Most alloys' measured values are films' or resonators', and laboratories differ by up to about half, so that error may not all be the method's. Strained films, GaN's piezoelectric constants and hosts other than AlN, GaN and ZnO weren't checked against measurements.", "Against denser k-meshes, in three alloys, the semilocal permittivities, stiffnesses and e33 moved by 0.2% at most, and the shears' e by under 2%.", "In 8 polar cells VASP, along our DFT code's patterns of shifts, differed on average by 12.6% in the ions' part of ε33, 1.2% in e33 and 0.3% in C33.", "In 12 nitride alloys, the standard deviation between two or three quasi-random arrangements was 0 to 8% in e33, 1 to 12% in d33f and 0 to 5% in ε33."], "phases": {"wurtzite": {"static_permittivity_33": {"r²SCAN+rVV10": 12.74, "r²SCAN": 12.81, "PBEsol": 13.5, "LDA": 13.14, "HSE06": 12.41}, "static_permittivity_11": {"r²SCAN+rVV10": 10.14, "r²SCAN": 10.2, "PBEsol": 10.73, "LDA": 10.42, "HSE06": 9.8}, "optical_permittivity_33": {"r²SCAN+rVV10": 5.66, "r²SCAN": 5.64, "PBEsol": 6.16, "LDA": 6.05, "HSE06": 5.27}, "optical_permittivity_11": {"r²SCAN+rVV10": 5.53, "r²SCAN": 5.51, "PBEsol": 5.99, "LDA": 5.89, "HSE06": 5.16}, "e33_C_per_m2": {"r²SCAN+rVV10": 1.53, "r²SCAN": 1.44, "PBEsol": 1.49, "LDA": 1.6, "HSE06": 1.47}, "e31_C_per_m2": {"r²SCAN+rVV10": -0.59, "r²SCAN": -0.56, "PBEsol": -0.58, "LDA": -0.63, "HSE06": -0.56}, "e15_C_per_m2": {"r²SCAN+rVV10": -0.29, "r²SCAN": -0.26, "PBEsol": -0.27, "LDA": -0.3, "HSE06": -0.26}, "d33_pm_per_V": {"r²SCAN+rVV10": 9.9, "r²SCAN": 9.1, "PBEsol": 10.3, "LDA": 10.8, "HSE06": 9.1}, "d31_pm_per_V": {"r²SCAN+rVV10": -4.1, "r²SCAN": -3.8, "PBEsol": -4.3, "LDA": -4.5, "HSE06": -3.8}, "d15_pm_per_V": {"r²SCAN+rVV10": -3.8, "r²SCAN": -3.4, "PBEsol": -3.9, "LDA": -4.1, "HSE06": -3.3}, "d33f_pm_per_V": {"r²SCAN+rVV10": 6.1, "r²SCAN": 5.73, "PBEsol": 6.27, "LDA": 6.4, "HSE06": 5.74}, "e31f_C_per_m2": {"r²SCAN+rVV10": -1.3, "r²SCAN": -1.2, "PBEsol": -1.28, "LDA": -1.4, "HSE06": -1.22}, "thickness_coupling_kt2_percent": {"r²SCAN+rVV10": 7.6, "r²SCAN": 6.8, "PBEsol": 7.3, "LDA": 8.1, "HSE06": 7.1}, "C33_GPa": {"r²SCAN+rVV10": 251, "r²SCAN": 252, "PBEsol": 238, "LDA": 250, "HSE06": 255}, "C11_GPa": {"r²SCAN+rVV10": 286, "r²SCAN": 284, "PBEsol": 271, "LDA": 287, "HSE06": 291}, "C12_GPa": {"r²SCAN+rVV10": 135, "r²SCAN": 130, "PBEsol": 128, "LDA": 138, "HSE06": 131}, "C13_GPa": {"r²SCAN+rVV10": 116, "r²SCAN": 113, "PBEsol": 111, "LDA": 120, "HSE06": 114}, "C44_GPa": {"r²SCAN+rVV10": 76, "r²SCAN": 76, "PBEsol": 71, "LDA": 74, "HSE06": 80}, "sound_speed_along_c_km_per_s": {"r²SCAN+rVV10": 7.18, "r²SCAN": 7.18, "PBEsol": 6.98, "LDA": 7.09, "HSE06": 7.24}, "gap_eV": {"r²SCAN+rVV10": 2.17, "r²SCAN": 2.15, "PBEsol": 1.72, "LDA": 1.91, "HSE06": 2.98}, "lattice_constants_A": {"r²SCAN+rVV10": [3.267, 5.191], "r²SCAN": [3.274, 5.205], "PBEsol": [3.269, 5.195], "LDA": [3.24, 5.146], "HSE06": [3.274, 5.2]}, "what_explains_them_in_r²SCAN+rVV10": {"c_over_a": 1.589, "mean_u": 0.3843, "least_and_most_buckling_of_a_column_A": [0.46, 0.66], "volume_per_cation_site_A3": 23.99, "density_g_per_cm3": 5.274, "by_element": {"Ga": {"coordination": 4.0, "bond_A": 1.951, "bader_charge_e": 1.66, "born_charge_11_33_e": [2.69, 2.77], "shift_against_N_pm_per_MV_per_cm": 0.28, "shift_against_N_pm_per_percent_of_strain": 0.82}, "Sc": {"coordination": 4.0, "bond_A": 2.066, "bader_charge_e": 1.91, "born_charge_11_33_e": [3.05, 3.35], "shift_against_N_pm_per_MV_per_cm": 0.48, "shift_against_N_pm_per_percent_of_strain": 2.32}, "N": {"coordination": 3.9, "bond_A": 1.976, "bader_charge_e": -1.71, "born_charge_11_33_e": [-2.76, -2.85]}, "O": {"coordination": 3.0, "bond_A": 1.935, "bader_charge_e": -1.34, "born_charge_11_33_e": [-2.18, -2.92], "shift_against_N_pm_per_MV_per_cm": 0.09, "shift_against_N_pm_per_percent_of_strain": -0.24}}, "largest_shear_stress_that_the_held_shape_leaves_GPa": 0.4, "vacancies'_and_guest_anions'_sites": [{"what": "cation vacancy", "bonded_sites": ["N", "O", "O", "O"]}, {"what": "O", "bonded_sites": ["Ga", "Ga", "Sc", "vacancy"], "nearest_vacancy_A": 2.0}, {"what": "O", "bonded_sites": ["Ga", "Ga", "Ga", "vacancy"], "nearest_vacancy_A": 2.0}, {"what": "O", "bonded_sites": ["Sc", "Sc", "Sc", "vacancy"], "nearest_vacancy_A": 2.0}], "effective_polar_frequency_11_33_per_cm": [542, 459], "ions'_part_of_the_permittivity_33": {"linear": 7.09, "between fields of ±1 MV/cm": 7.09}, "with_the_ions_clamped": {"e33_C_per_m2": -0.87, "C33_GPa": 369}, "ions'_part_of_e33_C_per_m2": {"linear": 2.4, "between strains of ±0.5%": 2.4}}}}, "changes": {"from": "GaN with Sc on 25% of the cation sites, stress-free", "the wurtzite phase's static permittivity along c": {"r²SCAN+rVV10": 0.24, "r²SCAN": 0.24, "PBEsol": 0.29, "LDA": 0.32, "HSE06": 0.28, "methods_agree_on_the_sign": "yes"}, "the wurtzite phase's e33, in C/m²": {"r²SCAN+rVV10": 0.01, "r²SCAN": 0.01, "PBEsol": 0.01, "LDA": 0.02, "HSE06": 0.02, "methods_agree_on_the_sign": "too close to tell"}, "the wurtzite phase's d33 with its plane clamped, in pm/V": {"r²SCAN+rVV10": 0.46, "r²SCAN": 0.43, "PBEsol": 0.49, "LDA": 0.53, "HSE06": 0.41, "methods_agree_on_the_sign": "yes"}, "the wurtzite phase's thickness coupling kt², in %": {"r²SCAN+rVV10": 0.4, "r²SCAN": 0.4, "PBEsol": 0.5, "LDA": 0.6, "HSE06": 0.4, "methods_agree_on_the_sign": "yes"}, "the wurtzite phase's C33, in GPa": {"r²SCAN+rVV10": -18, "r²SCAN": -18, "PBEsol": -18, "LDA": -19, "HSE06": -18, "methods_agree_on_the_sign": "yes"}}, "r²SCAN+rVV10_structure_of_the_wurtzite_phase": {"cell_A": [[9.802, 0.0, 0.0], [0.0, 11.318, 0.0], [0.0, 0.0, 10.381]], "fractional_positions": {"Ga": "0.9995 0.0031 0.9997; 0.1646 0.2558 0.0007; 0.9993 0.1634 0.2503; 0.1623 0.4134 0.2468; 0.9937 0.0001 0.5022; 0.1551 0.2506 0.4952; 0.9921 0.1649 0.7523; 0.0065 0.4966 0.9979; 0.0010 0.6696 0.2534; 0.1584 0.9183 0.2550; 0.9948 0.4996 0.4996; 0.1582 0.7521 0.5038; 0.9906 0.6682 0.7491; 0.1602 0.9185 0.7484; 0.3311 0.1718 0.2590; 0.5049 0.4104 0.2562; 0.5079 0.2483 0.5014; 0.3314 0.4962 0.0086; 0.5019 0.7488 0.9982; 0.5059 0.9201 0.2552; 0.5071 0.7505 0.5051; 0.5020 0.9153 0.7487; 0.8374 0.2493 0.9994; 0.6694 0.1623 0.2551; 0.6725 0.9979 0.5036; 0.8337 0.2496 0.5021; 0.6734 0.1662 0.7490; 0.8370 0.4171 0.7542; 0.6683 0.5019 0.9987; 0.8371 0.7482 0.0003; 0.8367 0.9184 0.2520; 0.6747 0.5009 0.5059; 0.8328 0.7504 0.5019; 0.6731 0.6700 0.7533; 0.8363 0.9154 0.7504", "Sc": "0.1570 0.7487 0.9943; 0.3294 0.0005 0.0064; 0.5017 0.2541 0.0014; 0.3326 0.9966 0.4868; 0.3254 0.1666 0.7407; 0.5040 0.4186 0.7446; 0.3322 0.6729 0.2465; 0.3308 0.4969 0.4839; 0.3318 0.6652 0.7459; 0.6722 0.9969 0.9952; 0.8359 0.4135 0.2459; 0.6690 0.6693 0.2459", "N": "0.9995 0.0018 0.1890; 0.1639 0.2465 0.1943; 0.9947 0.1635 0.4393; 0.1494 0.4116 0.4391; 0.9959 0.0022 0.6899; 0.0014 0.1684 0.9391; 0.1703 0.4175 0.9592; 0.0071 0.5081 0.1896; 0.1573 0.7581 0.1931; 0.9972 0.6648 0.4433; 0.1500 0.9132 0.4419; 0.1525 0.7523 0.6938; 0.9870 0.6563 0.9331; 0.1577 0.9222 0.9353; 0.3319 0.0024 0.2148; 0.5018 0.2449 0.2031; 0.3311 0.1799 0.4503; 0.5158 0.4124 0.4463; 0.3321 0.9886 0.6894; 0.5098 0.2437 0.6896; 0.3263 0.1712 0.9402; 0.5007 0.4276 0.9431; 0.3363 0.4907 0.2090; 0.5017 0.7628 0.1852; 0.3320 0.6790 0.4505; 0.5150 0.9119 0.4425; 0.5110 0.7517 0.6925; 0.3382 0.6615 0.9500; 0.4980 0.9099 0.9357; 0.6695 0.9999 0.1964; 0.8339 0.2384 0.1874; 0.6708 0.1630 0.4442; 0.8335 0.4145 0.4470; 0.6706 0.9998 0.6942; 0.8365 0.2534 0.6906; 0.6765 0.1709 0.9352; 0.8363 0.4158 0.9434; 0.6597 0.4953 0.1860; 0.8441 0.7564 0.1882; 0.6691 0.6645 0.4465; 0.8338 0.9149 0.4411; 0.6803 0.5066 0.6942; 0.8324 0.7537 0.6894; 0.6701 0.6683 0.9442; 0.8459 0.9101 0.9372", "O": "0.1490 0.2319 0.6768; 0.9809 0.5112 0.6829; 0.3453 0.5043 0.6744"}}, "run_times": ["one phase's search with PET-MAD, and its r²SCAN+rVV10 relaxations in our DFT code, 2 runs (95 atoms): 524 to 1,874 s each on 8 vCPUs (AMD EPYC).", "r²SCAN+rVV10 relaxations and responses to fields and strains, for 1 phase, in our DFT code (95 atoms): 144 s on one H100.", "the phases relaxed again in r²SCAN, in our DFT code, with steps from PET-MAD (95 atoms): 80 s on 8 vCPUs (AMD EPYC).", "r²SCAN relaxations and responses to fields and strains, for 1 phase, in our DFT code (95 atoms): 75 s on one H200.", "the phases relaxed again in PBEsol, in our DFT code, with steps from PET-MAD (95 atoms): 35 s on 8 vCPUs (AMD EPYC).", "PBEsol relaxations and responses to fields and strains, for 1 phase, in our DFT code (95 atoms): 75 s on one H200.", "the phases relaxed again in LDA, in our DFT code, with steps from PET-MAD (95 atoms): 44 s on 8 vCPUs (AMD EPYC).", "LDA relaxations and responses to fields and strains, for 1 phase, in our DFT code (95 atoms): 54 s on one H200.", "HSE06 relaxations and responses to fields and strains, for 1 phase, in our DFT code (95 atoms): 204 s on one H200."]}